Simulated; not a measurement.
{"property": "formation energy and charge levels of a defect in a 2D semiconductor or insulator", "host": "monolayer SnSe (puckered)", "formula": "SnSe", "defect": "an adatom of Se", "symbol": "Se_ad", "series": ["Adatoms on monolayer SnSe, with what is put in changing", "Monolayers with Se as an adatom, with the host changing"], "method": "Plane-wave PAW DFT in our DFT code, on a free-standing monolayer that repeats only in its plane, with no symmetry and no vibrations. r²SCAN+rVV10 made 101 rough relaxations in a cell of 48 sites at one k-point, from different sites, remade bonds, random moves and net spins, and from the lowest neutral shapes among 120 relaxations in the learned potential PET-MAD and in another. r²SCAN+rVV10 relaxed the lowest few at each charge in the main cell of 100 sites at Γ, and HSE06, which has no dispersion here, relaxed the lowest few of those, and each charge's shape at the next. r²SCAN+rVV10 also tried HSE06's lowest. rev-vdW-DF2 relaxed only r²SCAN+rVV10's lowest, or failing that HSE06's. Each of these three functionals has its own lattice, which is held. Forces were brought under 0.025 eV/Å. The charges from −2 to +2 were tried. The screened hybrid is a single point on HSE06's structure. It is r²SCAN with a share of exact exchange that follows the sheet's calculated screening, from 7% at short range to 100% at long range. Spin–orbit coupling is only in the values that name it, which are single points with any moment along the normal. Each listed charge's lowest state in the main cell was tested by our DFT code's search for lower electronic states. A charged cell is corrected to a lone defect by our own form of the dielectric-slab correction (after Komsa and others, Phys. Rev. X 4, 031044), with r²SCAN+rVV10's static polarisabilities and the far atoms' potentials.", "lab_check_and_known_error": "This kind missed its lab check for levels, sites and ionisation energies, and passed it for the type of doping. The levels were measured by tunnelling in Mo and W dichalcogenides on substrates, while these sheets are free, and are themselves uncertain by 0.1 to 0.35 eV. With spin–orbit shifts added, HSE06's one-electron levels missed 21 measured depths by 0.30 eV on average (14% of the gap, against a mark of 10%), mostly by being shallower, and ordered 87% of clearly different pairs rightly. Its charge transition levels missed 12 by 0.29 eV (15%), the screened hybrid's by 0.27 (14%), and both ordered only 55% rightly. HSE06 had the measured type of doping in 24 of 26 cases, and the site, shape or spin in 10 of 14, some of them measured on thicker crystals, and two hosts' ionisation energies missed by 3% on average. Before doubtful measurements were set aside those were 25 of 29, 10 of 15 and, for three hosts, 6%. No formation energy was checked against a measurement. In r²SCAN+rVV10, and mostly in Mo and W dichalcogenides, a cell about twice as large moved formation energies and levels by 0.02 eV on average (under 1% of the mean energy or gap), though a shallow carrier's can move by 0.2. In that functional VASP repeated 49 formation energies to 0.02 eV on average (0.7% of their mean size), and 99 levels to under 0.01 eV (0.3% of the gap). In 59 cases from across this kind, a search with three times the starts found an HSE06 state that was over 0.1 eV lower (4% of a typical gap) at 10 of 195 charges, by up to 0.85 eV, though at none in a Mo or W dichalcogenide.", "definitions": "A defect counts as named while its guests stay near their sites and no other atom leaves its own by most of a bond. Other defects of the same atoms, such as swaps, weren't searched in full. Charge transition levels are thermodynamic, between the lowest shapes and spins found at each charge, and include the weakly screened energy of charging a sheet in vacuum. Of the band gaps, only the screened hybrid's and G₀W₀'s have that energy too, so a level just beyond another method's edge (a negative depth) can be inside a free sheet's gap. The screened hybrid's depths can be a few tenths of an eV too large, as its gap is mostly wider than G₀W₀'s and lacks spin–orbit coupling. A substrate or a dielectric would narrow the gap, and make donors and acceptors shallower. A carrier spreads over the cell if its mean weight on the outer half of the atoms is over 60% of that on all. A charge that is only such a carrier isn't counted, and a method that doesn't hold a charge has no value for its levels. A defect that is positive at mid-gap acts as a donor, and one that is negative as an acceptor, while a neutral one may still be a deep trap. There two charges are given where a level lies within 0.1 eV, and a neutral defect's spread carrier counts as given up. The screening length is 2π times the in-plane polarisability. One-electron levels are Kohn–Sham eigenvalues above that method's valence band, aligned by the far atoms with no charge correction. They're among the ten bands on either side of the last filled one, less those that spread over the cell. Without spin or spin–orbit coupling each holds two electrons. HSE06's solid reservoirs have r²SCAN+rVV10's cells, which are scaled to its own minimum unless they hold layers, chains or molecules. In a limit that is rich in one of the host's elements, the monolayer sets the other's, and no further compound is considered. A method in which the monolayer is unstable against its elements has no such limits. Heights count from the bent sheet, and nearest atoms are in Å from the defect's middle, with z along the normal. Moments are Hirshfeld's. A small v is a vacancy.", "notes": ["In the screened hybrid the charge +2 is stable over less than 0.15 eV, which is within the method's error."], "host_values": {"lattice_constants_Å": {"HSE06": [4.196, 4.51], "r²SCAN+rVV10": [4.168, 4.492], "rev-vdW-DF2": [4.267, 4.393]}, "bonds_in_HSE06_Å": {"Sn–Se": [2.69, 2.82]}, "band_gap_eV": {"HSE06": 1.6, "screened hybrid": 2.19, "r²SCAN+rVV10": 1.39, "rev-vdW-DF2": 1.01, "r²SCAN+rVV10 with spin–orbit coupling": 1.3, "G₀W₀ from r²SCAN, on HSE06's structure": 2.22}, "valence_band_from_the_vacuum_eV": {"HSE06": -4.77, "screened hybrid": -5.08, "r²SCAN+rVV10": -4.65, "rev-vdW-DF2": -4.53, "r²SCAN+rVV10 with spin–orbit coupling": -4.64}, "static_screening_length_in_r²SCAN+rVV10_Å": 116.7, "carriers_trapped_by_the_perfect_sheet": {"about": "In the same cells and methods, the sheet with no defect was searched for a pair of holes or of electrons that traps itself, from joined atoms and broken bonds, and in HSE06 for a single carrier, from a few distortions. A positive depth means that they are lower trapped than in the band, and a negative one that the state is metastable. No barrier to trapping was calculated, and none of this was checked against a measurement.", "states": [{"carriers": "two electrons", "structure_in_HSE06": "Of the host's atoms, these have drawn together: Se–Sn from 3.37 to 2.87 Å, Se–Sn from 3.37 to 2.95 Å and Sn–Sn from 4.20 to 3.13 Å. Of the host's atoms, these have drawn apart: Se–Sn from 2.82 to 3.43 Å (×2). The sheet bends by 0.4 Å across the cell.", "transition": "(0/-2)", "below_the_conduction_band_eV": {"HSE06": -0.22, "screened hybrid": 0.1, "r²SCAN+rVV10": -0.31}}]}, "formation_energy_eV_per_formula_unit": {"HSE06": -0.79, "r²SCAN+rVV10": -0.65, "rev-vdW-DF2": -0.69}}, "formation_energy_when_neutral_eV": {"from solid Se (P3_121)": {"HSE06": 0.38, "r²SCAN+rVV10": 0.39, "rev-vdW-DF2": 0.69}, "Sn-rich": {"HSE06": 1.17, "r²SCAN+rVV10": 1.04, "rev-vdW-DF2": 1.37}, "Se-rich": {"HSE06": 0.38, "r²SCAN+rVV10": 0.39, "rev-vdW-DF2": 0.69}}, "energy_released_as_the_free_neutral_atom_joins_the_sheet_eV": {"HSE06": 1.99, "r²SCAN+rVV10": 2.31, "rev-vdW-DF2": 2.13}, "charge_with_the_Fermi_level_at_mid_gap": {"HSE06": "0", "screened hybrid": "0", "r²SCAN+rVV10": "0", "rev-vdW-DF2": "0 or -1"}, "charges_stable_within_the_gap": {"HSE06": [0, -2], "screened hybrid": [2, 0, -2]}, "charge_transition_levels": [{"transition": "(+2/+1)", "caution": "Some of these results are doubtful; see the notes after them.", "from_the_vacuum_eV": {"HSE06": -4.73, "screened hybrid": -4.87, "r²SCAN+rVV10": -4.88, "r²SCAN+rVV10 with spin–orbit coupling": -4.89}, "above_the_valence_band_eV": {"HSE06": 0.04, "screened hybrid": 0.21, "r²SCAN+rVV10": -0.23, "r²SCAN+rVV10 with spin–orbit coupling": -0.25}, "below_the_conduction_band_eV": {"HSE06": 1.56, "screened hybrid": 1.98, "r²SCAN+rVV10": 1.62, "r²SCAN+rVV10 with spin–orbit coupling": 1.55}, "notes_on_the_results": {"caution": ["At the charge +1 the carrier is lower when spread over the cell in HSE06 and r²SCAN+rVV10, where a higher state that holds it is counted. In HSE06 the charge +1 is never the lowest (negative U)."]}}, {"transition": "(+1/0)", "caution": "Some of these results are doubtful; see the notes after them.", "from_the_vacuum_eV": {"HSE06": -4.95, "screened hybrid": -5.04, "r²SCAN+rVV10": -5.0, "r²SCAN+rVV10 with spin–orbit coupling": -5.01}, "above_the_valence_band_eV": {"HSE06": -0.18, "screened hybrid": 0.04, "r²SCAN+rVV10": -0.35, "r²SCAN+rVV10 with spin–orbit coupling": -0.36}, "below_the_conduction_band_eV": {"HSE06": 1.78, "screened hybrid": 2.15, "r²SCAN+rVV10": 1.74, "r²SCAN+rVV10 with spin–orbit coupling": 1.66}, "notes_on_the_results": {"caution": ["At the charge +1 the carrier is lower when spread over the cell in HSE06 and r²SCAN+rVV10, where a higher state that holds it is counted. In HSE06 the charge +1 is never the lowest (negative U)."]}}, {"transition": "(0/-1)", "caution": "Some of these results are doubtful; see the notes after them.", "from_the_vacuum_eV": {"HSE06": -3.64, "screened hybrid": -3.67, "r²SCAN+rVV10": -3.71, "rev-vdW-DF2": -3.99, "r²SCAN+rVV10 with spin–orbit coupling": -3.72}, "above_the_valence_band_eV": {"HSE06": 1.13, "screened hybrid": 1.41, "r²SCAN+rVV10": 0.94, "rev-vdW-DF2": 0.55, "r²SCAN+rVV10 with spin–orbit coupling": 0.93}, "below_the_conduction_band_eV": {"HSE06": 0.47, "screened hybrid": 0.78, "r²SCAN+rVV10": 0.44, "rev-vdW-DF2": 0.46, "r²SCAN+rVV10 with spin–orbit coupling": 0.37}, "notes_on_the_results": {"caution": ["In rev-vdW-DF2 a carrier spreads over the cell, unlike in HSE06. In HSE06 the charge -1 is never the lowest (negative U)."]}}, {"transition": "(-1/-2)", "caution": "Some of these results are doubtful; see the notes after them.", "from_the_vacuum_eV": {"HSE06": -3.73, "screened hybrid": -3.72, "r²SCAN+rVV10": -3.7, "rev-vdW-DF2": -3.89, "r²SCAN+rVV10 with spin–orbit coupling": -3.71}, "above_the_valence_band_eV": {"HSE06": 1.04, "screened hybrid": 1.36, "r²SCAN+rVV10": 0.95, "rev-vdW-DF2": 0.64, "r²SCAN+rVV10 with spin–orbit coupling": 0.94}, "below_the_conduction_band_eV": {"HSE06": 0.56, "screened hybrid": 0.83, "r²SCAN+rVV10": 0.44, "rev-vdW-DF2": 0.37, "r²SCAN+rVV10 with spin–orbit coupling": 0.36}, "notes_on_the_results": {"caution": ["In rev-vdW-DF2 a carrier spreads over the cell, unlike in HSE06. In HSE06 the charge -1 is never the lowest (negative U)."]}}, {"transition": "(+2/0)", "from_the_vacuum_eV": {"HSE06": -4.84, "screened hybrid": -4.96, "r²SCAN+rVV10": -4.94, "rev-vdW-DF2": -4.84, "r²SCAN+rVV10 with spin–orbit coupling": -4.95}, "above_the_valence_band_eV": {"HSE06": -0.07, "screened hybrid": 0.13, "r²SCAN+rVV10": -0.29, "rev-vdW-DF2": -0.31, "r²SCAN+rVV10 with spin–orbit coupling": -0.3}, "below_the_conduction_band_eV": {"HSE06": 1.67, "screened hybrid": 2.06, "r²SCAN+rVV10": 1.68, "rev-vdW-DF2": 1.32, "r²SCAN+rVV10 with spin–orbit coupling": 1.6}}, {"transition": "(0/-2)", "from_the_vacuum_eV": {"HSE06": -3.69, "screened hybrid": -3.7, "r²SCAN+rVV10": -3.71, "rev-vdW-DF2": -3.94, "r²SCAN+rVV10 with spin–orbit coupling": -3.71}, "above_the_valence_band_eV": {"HSE06": 1.09, "screened hybrid": 1.38, "r²SCAN+rVV10": 0.95, "rev-vdW-DF2": 0.6, "r²SCAN+rVV10 with spin–orbit coupling": 0.93}, "below_the_conduction_band_eV": {"HSE06": 0.51, "screened hybrid": 0.81, "r²SCAN+rVV10": 0.44, "rev-vdW-DF2": 0.42, "r²SCAN+rVV10 with spin–orbit coupling": 0.37}}], "agreement_of_the_methods": "HSE06, r²SCAN+rVV10 and rev-vdW-DF2 agree on the sign of the formation energy from the elements, and span 0.31 eV, or 45% of the largest. HSE06, screened hybrid, r²SCAN+rVV10 and rev-vdW-DF2 agree on its charge at mid-gap, though a level lies close to there. From the vacuum, the 3 functionals' (+2/+1) levels span 0.15 eV, or 9% of HSE06's gap. From the vacuum, the 3 functionals' (+1/0) levels span 0.09 eV, or 6% of HSE06's gap. From the vacuum, the 4 functionals' (0/-1) levels span 0.35 eV, or 22% of HSE06's gap. From the vacuum, the 4 functionals' (-1/-2) levels span 0.19 eV, or 12% of HSE06's gap. From the vacuum, the 4 functionals' (+2/0) levels span 0.12 eV, or 8% of HSE06's gap. From the vacuum, the 4 functionals' (0/-2) levels span 0.25 eV, or 16% of HSE06's gap.", "states": [{"charge": 2, "method": "HSE06", "net_spin_μB": 0, "structure": "One Se lies 1.31 Å beyond the sheet's outer plane of atoms, bridging two atoms, with 1 Se at 2.37 Å and 1 Sn at 2.56 Å. Of the host's atoms, these have drawn together: Se–Sn from 3.37 to 2.95 Å. The sheet bends by 0.2 Å across the cell.", "Bader_charges_e": ["Se -0.31"], "one_electron_levels_in_the_gap_eV": {"HSE06": ["1.31: empty, 55% on Se, 45% on Sn"], "r²SCAN+rVV10 with spin–orbit coupling": ["0.93 (×2): empty", "1.22 (×2): empty"]}, "charge_correction_eV": 1.78, "nearest_atoms": ["Se 0.00 0.00 2.65", "Se 1.03 1.46 1.10", "Sn -0.83 -1.75 0.97", "Sn 3.27 -1.31 1.37", "Se -3.16 1.35 1.13", "Sn -1.21 3.35 1.40", "Se 1.18 -3.35 1.09"], "next_states_found": [{"higher_by_eV": {"HSE06": 0.04}, "net_spin_μB": 0, "structure": "One Se lies 1.29 Å beyond the sheet's outer plane of atoms, bridging two atoms, with 1 Se at 2.37 Å and 1 Sn at 2.55 Å. Of the host's atoms, these have drawn together: Se–Sn from 3.37 to 2.57 Å, Se–Sn from 3.37 to 2.79 Å, Se–Sn from 3.37 to 2.82 Å, Se–Sn from 3.37 to 2.89 Å and Se–Sn from 3.37 to 2.93 Å. Of the host's atoms, these have drawn apart: Se–Sn from 2.82 to 3.35 Å, Se–Sn from 2.82 to 3.49 Å, Se–Sn from 2.82 to 3.56 Å and Se–Sn from 2.82 to 3.73 Å. The sheet bends by 0.2 Å across the cell."}]}, {"charge": 1, "method": "HSE06", "net_spin_μB": 1, "structure": "One Se lies 1.72 Å beyond the sheet's outer plane of atoms, leaning from its nearest atom, with 1 Sn at 2.48 Å.", "largest_moments_μB": ["Se 0.55", "Se 0.23", "Sn 0.05"], "Bader_charges_e": ["Se -0.45"], "one_electron_levels_in_the_gap_eV": {"HSE06": ["0.81: down, empty, 76% on Se, 24% on Sn"], "r²SCAN+rVV10 with spin–orbit coupling": ["0.37: empty", "1.27 (×2): empty"]}, "charge_correction_eV": 0.42, "nearest_atoms": ["Se 0.00 0.00 3.13", "Sn -0.54 -1.46 1.21", "Se 1.49 1.64 1.23", "Se -2.80 1.60 1.17", "Sn -0.70 3.45 1.47", "Se 1.51 -3.05 1.15", "Sn 3.59 -1.01 1.43"], "next_states_found": [{"higher_by_eV": {"HSE06": 0.16}, "net_spin_μB": 1, "structure": "One Se lies 1.27 Å beyond the sheet's outer plane of atoms, with 1 Se at 2.34 Å and 1 Sn at 2.72 Å."}]}, {"charge": 0, "method": "HSE06", "net_spin_μB": 0, "structure": "One Sn lies 0.71 Å outwards and 0.87 Å sideways from a site of Sn, with 3 Se at 2.77 (×2) and 2.86 Å. From it, that site's other neighbours are 1 Se at 3.11 Å. One Se lies 1.99 Å beyond the sheet's outer plane of atoms, with 2 Sn at 2.46 and 2.86 Å.", "Bader_charges_e": ["Sn +0.94", "Se -0.73"], "one_electron_levels_in_the_gap_eV": {"HSE06": [], "r²SCAN+rVV10 with spin–orbit coupling": ["1.20 (×2): empty"]}, "nearest_atoms": ["Sn 0.00 1.28 2.21", "Se 0.00 -1.28 3.47", "Se 0.00 2.38 -0.70", "Sn 0.00 -2.62 1.40", "Se 2.32 0.22 1.15", "Se -2.33 0.21 1.15", "Se -2.12 4.78 1.33", "Se 2.12 4.78 1.33", "Sn -1.95 4.24 -1.30", "Sn 1.95 4.24 -1.30", "Se 2.07 -4.19 1.33", "Se -2.08 -4.19 1.34"], "next_states_found": [{"higher_by_eV": {"HSE06": 0.02}, "net_spin_μB": 0, "structure": "One Sn lies 1.26 Å outwards and 1.16 Å sideways from a site of Sn, with 3 Se at 2.69 and 2.73 (×2) Å. From it, that site's other neighbours are 1 Se at 4.44 Å. One Se lies 2.13 Å beyond the sheet's outer plane of atoms, bridging two atoms, with 2 Sn at 2.49 and 2.69 Å."}]}, {"charge": -1, "method": "HSE06", "net_spin_μB": 1, "structure": "One Sn lies 1.43 Å outwards and 1.21 Å sideways from a site of Sn, with 3 Se at 2.63 and 2.77 (×2) Å. From it, that site's other neighbours are 1 Se at 4.65 Å. One Se lies 2.44 Å beyond the sheet's outer plane of atoms, bridging two atoms, with 2 Sn at 2.63 Å. The sheet bends by 0.2 Å across the cell.", "largest_moments_μB": ["Se 0.25", "Se 0.21", "Sn 0.21", "Se 0.06", "Se 0.06"], "Bader_charges_e": ["Sn +0.87", "Se -0.81"], "one_electron_levels_in_the_gap_eV": {"HSE06": ["0.28: up, filled, 64% on Se, 36% on Sn", "1.01: down, empty, 62% on Se, 38% on Sn"], "r²SCAN+rVV10 with spin–orbit coupling": ["0.28: filled", "0.69: empty"]}, "charge_correction_eV": 0.53, "nearest_atoms": ["Sn 0.00 0.40 2.73", "Se 0.00 -2.01 3.78", "Sn 0.00 -2.96 1.32", "Se 2.10 -0.38 1.10", "Se -2.10 -0.38 1.10", "Se 0.00 1.88 -1.68", "Se 2.06 4.14 1.12", "Se -2.06 4.14 1.12", "Sn 4.11 1.60 1.36", "Sn -4.11 1.60 1.36"]}, {"charge": -2, "method": "HSE06", "net_spin_μB": 0, "structure": "One Sn lies 1.55 Å outwards and 1.18 Å sideways from a site of Sn, with 3 Se at 2.58 and 2.81 (×2) Å. From it, that site's other neighbours are 1 Se at 4.78 Å. One Se lies 2.69 Å beyond the sheet's outer plane of atoms, bridging two atoms, with 2 Sn at 2.58 and 2.72 Å. Of the host's atoms, these have drawn apart: Se–Sn from 2.69 to 3.31 Å. The sheet bends by 0.2 Å across the cell.", "Bader_charges_e": ["Sn +0.84", "Se -0.94"], "one_electron_levels_in_the_gap_eV": {"HSE06": ["0.16: filled, 63% on Se, 37% on Sn"], "r²SCAN+rVV10 with spin–orbit coupling": ["0.20 (×2): filled"]}, "charge_correction_eV": 2.06, "nearest_atoms": ["Sn 0.00 0.37 2.84", "Se 0.00 -1.92 4.04", "Sn 0.00 -2.88 1.50", "Se 2.05 -0.49 1.12", "Se -2.05 -0.49 1.11", "Se 0.00 1.77 -1.73", "Se 2.05 4.07 1.10", "Se -2.05 4.07 1.09", "Sn 4.06 1.48 1.35", "Sn -4.06 1.48 1.35", "Sn 2.01 3.62 -1.58"], "next_states_found": [{"higher_by_eV": {"HSE06": 0.02}, "net_spin_μB": 0, "structure": "One Sn lies 1.38 Å outwards and 0.98 Å sideways from a site of Sn, with 3 Se at 2.58, 2.76 and 2.95 Å. From it, that site's other neighbours are 2 Se at 4.13 and 4.54 Å. One Se lies 2.81 Å beyond the sheet's outer plane of atoms, bridging two atoms, with 2 Sn at 2.58 and 2.73 Å. Of the host's atoms, these have drawn together: Se–Sn from 3.37 to 2.96 Å. Of the host's atoms, these have drawn apart: Se–Sn from 2.69 to 3.37 Å. The sheet bends by 0.2 Å across the cell."}]}], "lowest_neutral_shapes_of_the_search": [{"method": "r²SCAN+rVV10, roughly, in the small cell", "above_the_lowest_eV": 0.0, "net_spin_μB": 0, "structure": "One Sn lies 0.71 Å outwards and 0.86 Å sideways from a site of Sn, with 3 Se at 2.75 (×2) and 2.85 Å. From it, that site's other neighbours are 1 Se at 3.16 Å. One Se lies 2.01 Å beyond the sheet's outer plane of atoms, with 2 Sn at 2.47 and 2.85 Å."}, {"method": "r²SCAN+rVV10, roughly, in the small cell", "above_the_lowest_eV": 0.36, "net_spin_μB": 0, "structure": "One Se lies 1.03 Å beyond the sheet's outer plane of atoms, with 1 Se at 2.33 Å and 2 Sn at 2.86 and 2.90 Å. The sheet bends by 0.2 Å across the cell."}], "run_times": ["r²SCAN+rVV10 single point in our DFT code (48 atoms): 23 s on 4 vCPUs (AMD EPYC).", "r²SCAN+rVV10 rough relaxations of the search, up to eight in turn, in our DFT code, 18 runs (49 atoms): 83 to 2,479 s each on 4 vCPUs (AMD EPYC, Intel Xeon).", "relaxations with a learned potential, and not DFT (49 atoms): 3 s on one shared H100.", "relaxations with the learned potential PET-MAD, and not DFT (49 atoms): 106 s on 16 vCPUs (AMD EPYC).", "r²SCAN+rVV10 single point in our DFT code, 7 runs (100 to 101 atoms): 43 to 222 s each on 16 vCPUs (AMD EPYC, Intel Xeon).", "r²SCAN+rVV10 relaxation in our DFT code, 14 runs (101 atoms): 80 to 510 s each on 16 vCPUs (AMD EPYC, Intel Xeon).", "HSE06 single point in our DFT code (100 atoms): 12 s on one H200.", "HSE06 relaxation in our DFT code, 4 runs (101 atoms): 271 to 1,076 s each on 16 vCPUs (AMD EPYC, Intel Xeon).", "HSE06 relaxation in our DFT code, 15 runs (101 atoms): 12 to 27 s each on one H200.", "HSE06 search for a lower electronic state in our DFT code, 3 runs (101 atoms): 918 to 1,070 s each on 32 vCPUs (AMD EPYC, Intel Xeon).", "r²SCAN+rVV10 search for a lower electronic state in our DFT code, 7 runs (101 atoms): 134 to 352 s each on 16 vCPUs (AMD EPYC, Intel Xeon).", "screened hybrid single point in our DFT code (100 atoms): 36 s on one H200.", "screened hybrid single point with a search for a lower electronic state in our DFT code (101 atoms): 3,385 s on 32 vCPUs (Intel Xeon).", "rev-vdW-DF2 single point in our DFT code (100 atoms): 33 s on 16 vCPUs (AMD EPYC).", "rev-vdW-DF2 relaxation with a search for a lower electronic state in our DFT code, 5 runs (101 atoms): 98 to 555 s each on 16 vCPUs (AMD EPYC, Intel Xeon).", "r²SCAN+rVV10 spin–orbit single point in our DFT code (100 atoms): 15 s on one H200.", "r²SCAN+rVV10 spin–orbit single point with a search for a lower electronic state in our DFT code (101 atoms): 14 s on one H100.", "HSE06 search for a lower electronic state in our DFT code, 4 runs (101 atoms): 29 to 36 s each on one H200.", "screened hybrid single point with a search for a lower electronic state in our DFT code, 4 runs (101 atoms): 46 to 106 s each on one H200.", "r²SCAN+rVV10 spin–orbit single point with a search for a lower electronic state in our DFT code, 4 runs (101 atoms): 12 to 30 s each on one H200."]}